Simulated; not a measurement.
{"formula": "Ba3BiHf2O9", "space_group": "P-3m1", "property": "band gap and magnetic moments under pressure", "method": {"name": "r²SCAN, from cells of slightly less and more volume with the shape and atoms relaxed, at 0 K", "program": "dft", "known_error": "In our tests of r²SCAN on nine mostly stiff crystals without moments, the gap's dE/d ln V was on average 1.0 eV from the measured one and its dE/dP 7 meV per GPa, though a soft crystal's error per GPa can be many times that, and those tests say nothing of a magnet's slopes."}, "notes": ["The slopes leave out spin–orbit coupling, which can change them.", "The remaining notes are on the crystal's structure and ground state.", "r²SCAN can choose the wrong magnetic order, or give one to a crystal that really has none."], "caution": "Some of these results are doubtful; see the notes after them.", "structure": {"cell": {"a": 6.002, "c": 7.362}, "sites": [["Ba", "1a", 0, 0, 0], ["Ba", "2d", "1/3", "2/3", 0.3356], ["Bi", "1b", 0, 0, 0.5], ["Hf", "2d", "1/3", "2/3", 0.8413], ["O", "3e", 0.5, 0, 0], ["O", "6i", 0.1724, 0.8276, 0.6756]], "relaxed_in": "r²SCAN", "starting_structure": "a calculated one from the Alexandria database"}, "values": {"gap_slope_with_pressure_meV_per_GPa": null, "gap_slope_with_log_volume_eV": null, "least_direct_gap_slope_with_log_volume_eV": -10.9, "log_moment_slope_with_log_volume": 0.1, "hydrostatic_bulk_modulus_GPa": 149}, "ground_state": {"method": "r²SCAN", "program": "dft", "energy_above_hull_meV_per_atom": 54, "band_gap_eV": 0.14, "band_gap_with_spin_orbit_eV": 0.14, "magnetic_order": "ferromagnetic", "kind_of_order_is_decided_in_this_method": false}, "notes_on_the_results": {"notes": ["With 1% less and more volume (steps of 0.01 in ln V), and the shape and atoms relaxed, in the same magnetic order, the pressure changes by +1.52 and −1.45 GPa, which is a bulk modulus of 149 GPa. Each 1% of volume changes a by 0.33% and c by 0.34%.", "The r²SCAN gap changes by −1 meV when squeezed and by −5 meV when stretched. Those make no single slope, as the bottom of the conduction bands moves to another k-point when stretched. The squeezed side alone gives a dE/d ln V of 0.05 eV and the stretched side −0.55, and neither counts as a result.", "The least direct gap changes by +110 meV when squeezed and by −107 meV when stretched, so its dE/d ln V is −10.88 eV and its dE/dP is 73.2 meV per GPa.", "The integral of the spin density's size, which is 0.08 μB per atom, changes by −0.10% when squeezed and by +0.10% when stretched, so d ln m/d ln V is 0.10. The net moment doesn't change.", "The remaining notes are on the crystal's structure and ground state.", "The magnetic order is undecided, since a rougher run with opposed spins, which are slight within the atomic spheres, ended near or below parallel spins and wasn't followed up.", "In r²SCAN, a gap as narrow as this crystal's is often half the real one, or less.", "By the formula's charges, its Bi has a partly filled s shell, so in the real crystal those ions may split into two valences, and have no moments. In our tests the lowest forms of BaBiO₃, SrBiO₃ and BiO₂ had two Bi sites and no moments."]}, "run_times": {"this_property": ["r²SCAN relaxation in a fixed cell, 5 runs (15 atoms, 144 k-points, spin-polarised): from 10 s (1 step) to 31 s (5 steps) on 16 vCPUs, summing to 99 s.", "r²SCAN single point with band energies, 3 runs (15 atoms, 144 k-points, bands at 76 k-points, spin-polarised): 16 to 26 s each on 16 vCPUs, summing to 66 s.", "Together these used 44 vCPU-minutes."]}}